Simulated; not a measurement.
{"formula": "C20H20Cl2CoN4O10", "space_group": "P-1", "property": "effective masses", "method": {"name": "r²SCAN+rVV10 without spin–orbit coupling or phonons, as the bare bands' conductivity masses, averaged over each edge's carriers at 300 K", "program": "The DFT code and BoltzTraP2 26.3.1", "known_error": "We have no test on magnets or on bands as narrow as its holes', whose masses depend strongly on the functional, and whose real carriers often hop as small polarons."}, "notes": ["A carrier's mass is the harmonic mean over directions.", "The distance to the next band is the least at one k-point, among the states within 0.1 eV of the edge.", "A density-of-states mass is that of one band with both spins which would hold as many carriers.", "The moments are held in their order, which a real crystal may have lost at 300 K. Another order, even of nearly the same energy, can halve or double a heavy mass.", "Values are capped at 50 mₑ. A heavier mass is only rough, and the interpolation's noise can make it far too light.", "Coordinates of k are in the reciprocal axes of the conventional cell.", "The remaining notes are on the crystal's structure and ground state.", "Without a U, the gap in r²SCAN+rVV10 of a compound with moments on an open d shell can be several times too narrow.", "r²SCAN+rVV10 can choose the wrong magnetic order, or give one to a crystal that really has none."], "caution": "Some of these results are doubtful; see the notes after them.", "values": {"electron_mass_mₑ": 2.4, "electron_masses_by_direction_mₑ": {"along [111]": 0.81, "at 7° from [11−1]": "over 50", "at 18° from [1−10]": "over 50"}, "electron_density_of_states_mass_mₑ": 5.0, "effective_density_of_conduction_states_at_300_K_per_cm3": 2.8e+20, "conduction_bottom_at": "zone-boundary point k = (0.5, 0, 0)", "distance_to_the_next_conduction_band_of_its_spin_eV": 0.42, "distance_to_the_conduction_bottom_of_the_other_spin_eV": 0.32, "hole_mass_mₑ": 16, "hole_masses_by_direction_mₑ": {"along [111]": 5.3, "at 21° from a": "over 50", "at 13° from [01−1]": "over 50"}, "hole_density_of_states_mass_mₑ": 10, "effective_density_of_valence_states_at_300_K_per_cm3": 8.1e+20, "valence_top_at": "zone-boundary point k = (0.5, 0, −0.5)", "distance_to_the_next_valence_band_of_its_spin_eV": 0.03, "distance_to_the_valence_top_of_the_other_spin_eV": 0.39}, "structure": {"cell": {"a": 7.339, "b": 8.563, "c": 9.946, "alpha": 106.79, "beta": 94.82, "gamma": 107.31}, "sites": [["N", "2i", 0.0973, 0.7166, 0.2459], ["N", "2i", 0.1778, 0.191, 0.187], ["H", "2i", 0.0918, 0.0348, 0.3091], ["H", "2i", 0.129, 0.7957, 0.1142], ["H", "2i", 0.1251, 0.4904, 0.8969], ["H", "2i", 0.2014, 0.6512, 0.7298], ["H", "2i", 0.2543, 0.7718, 0.5875], ["H", "2i", 0.2597, 0.8472, 0.0021], ["H", "2i", 0.281, 0.3683, 0.0844], ["H", "2i", 0.3139, 0.9098, 0.4046], ["H", "2i", 0.3114, 0.2391, 0.5306], ["H", "2i", 0.4928, 0.4104, 0.7057], ["Co", "1a", 0, 0, 0], ["C", "2i", 0.0196, 0.5451, 0.4469], ["C", "2i", 0.0436, 0.4367, 0.7882], ["C", "2i", 0.0867, 0.5264, 0.6928], ["C", "2i", 0.1656, 0.7064, 0.4819], ["C", "2i", 0.1887, 0.1587, 0.3108], ["C", "2i", 0.1994, 0.7859, 0.3793], ["C", "2i", 0.2927, 0.3447, 0.1854], ["C", "2i", 0.3128, 0.2752, 0.435], ["C", "2i", 0.4213, 0.4683, 0.3047], ["C", "2i", 0.4339, 0.4355, 0.4345], ["O", "2i", 0.1319, 0.8326, 0.0257], ["O", "2i", 0.1872, 0.1117, 0.8697], ["O", "2i", 0.3701, 0.1073, 0.6863], ["O", "2i", 0.4026, 0.9493, 0.8415], ["O", "2i", 0.4728, 0.7433, 0.0722], ["Cl", "2i", 0.3746, 0.1062, 0.8313]], "relaxed_in": "r²SCAN+rVV10", "starting_structure": "a measured one from the Crystallography Open Database"}, "ground_state": {"method": "r²SCAN+rVV10", "program": "dft", "energy_above_hull_meV_per_atom": 506, "magnetic_order": "ferromagnetic", "kind_of_order_is_decided_in_this_method": false}, "notes_on_the_results": {"notes": ["Electrons, whose edge lies at the zone-boundary point k = (0.5, 0, 0): 0.81 mₑ along [111], 150 at 7° from [11−1] and 330 at 18° from [1−10], with a harmonic mean of 2.40. Their density-of-states mass, that of one band with both spins which would hold as many carriers as all their valleys do, is 4.96 mₑ. At the edge's own wavevector, the next band of its spin lies 0.60 eV higher. Among the states within 0.1 eV of the edge, that vertical distance falls to about 0.42 eV. The other spin's edge lies about 0.32 eV higher.", "Holes, whose edge lies at the zone-boundary point k = (0.5, 0, −0.5): 5.35 mₑ along [111], 2800 at 21° from a and 12000 at 13° from [01−1], with a harmonic mean of 16.0. Their density-of-states mass, that of one band with both spins which would hold as many carriers as all their valleys do, is 10.1 mₑ. At the edge's own wavevector, the next band of its spin lies 0.09 eV lower. Among the states within 0.1 eV of the edge, that vertical distance falls to about 0.03 eV. The other spin's edge lies about 0.39 eV lower.", "The gap of these bands, 1.38 eV, is well under HSE06's, 3.51, but HSE06 can overstate the gaps of such compounds, so either may be the nearer.", "The remaining notes are on the crystal's structure and ground state.", "The magnetic order is undecided, since the lowest states are too close to rank with confidence. The spins lie 7.3 Å or more apart and hardly couple, so they would be paramagnetic at all but the lowest temperatures."]}, "run_times": {"this_property": ["r²SCAN+rVV10 single point with band energies, 5 runs (57 atoms, 96 k-points, spin-polarised): from 2.2 min (bands at 61 k-points) to 3.0 min (bands at 320 k-points) on 16 vCPUs (AMD EPYC), summing to 13 min.", "BoltzTraP2, band interpolation and Boltzmann transport (57 atoms, 6 bands, 596 irreducible k-points): 6 s on 4 vCPUs (AMD EPYC).", "Together these used 3.5 vCPU-hours."]}}